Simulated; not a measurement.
{"formula": "Ca4NiGa", "space_group": "C2/c", "property": "electric field gradients and quadrupole couplings", "method": {"name": "r²SCAN", "program": "our DFT code", "known_error": "In our tests on 74 crystals, none a known magnet or with a U, 83 quadrupole couplings lay typically 10% from the measured ones, but small ones can be far off, and in four salts with nearly degenerate d orbitals Fe's Mössbauer splittings were mostly 1.6 to 3 times too large."}, "notes": ["The gradients are for atoms at rest. Vzz is the tensor's principal value of largest size. A coupling is the size of eQVzz/h, for the isotope's tabulated quadrupole moment Q (Stone, IAEA, INDC(NDS)-0833, 2021). A site's number counts its element's sites in the structure's order.", "The gradient at Ni is less sure than the known error says. In our repeats of gradients over 0.3 × 10²¹ V/m² that passed our other checks, our DFT code's and VASP's sizes differed by over a quarter at 17 of 48 sites of Ni and 12 of 44 of Ir, against 4% of all others.", "The gradients are those of the magnetic state, whose order, uneven filling of the orbitals or slight distortion can give a site a gradient or an asymmetry that the structure's symmetry forbids. Where it makes a site's atoms differ, the largest is given. An NQR line leaves out the hyperfine field of that order, which would split it."], "caution": "Some of these results are doubtful; see the notes after them.", "values": {"sites": {"Ca1": {"Vzz_1e21_V_per_m2": 1.84, "asymmetry": 0.77, "isotope": "43Ca", "quadrupole_coupling_size_MHz": 1.82, "highest_NQR_line_MHz": 0.365}, "Ca2": {"Vzz_1e21_V_per_m2": 2.51, "asymmetry": 0.83, "isotope": "43Ca", "quadrupole_coupling_size_MHz": 2.48, "highest_NQR_line_MHz": 0.493}, "Ni": {"Vzz_1e21_V_per_m2": 2.13, "asymmetry": 0.55, "isotope": "61Ni", "quadrupole_coupling_size_MHz": 8.35, "highest_NQR_line_MHz": 4.38}, "Ga": {"Vzz_1e21_V_per_m2": 6.58, "asymmetry": 0.18, "Vzz_axis": "at 59° to its shortest bond (to Ca)", "isotope": "69Ga", "quadrupole_coupling_size_MHz": 27.2, "highest_NQR_line_MHz": 13.7}}}, "structure": {"cell": {"a": 9.23, "b": 13.783, "c": 6.391, "beta": 120.83}, "sites": [["Ca", "8f", 0.1224, 0.1763, 0.0871], ["Ca", "8f", 0.2073, 0.4403, 0.2859], ["Ni", "4e", 0, 0.0034, 0.25], ["Ga", "4e", 0, 0.6352, 0.25]], "relaxed_in": "r²SCAN", "starting_structure": "a calculated one from the Alexandria database"}, "ground_state": {"method": "r²SCAN", "program": "our DFT code", "energy_above_hull_meV_per_atom": 92, "magnetic_order": "ferromagnetic"}, "repeats": [{"of": "a calculation of field gradients", "report": ["Electric field gradients at Ga, by VASP in r²SCAN, for the crystal at rest. Vzz is the tensor's principal value of largest size, in 10²¹ V/m², and η its asymmetry. C_Q is the size of eQVzz/h, for ⁶⁹Ga, which has spin 3/2 and Q = +171 mb. Every atom is held where it was in our DFT code's calculation of the field gradients.", "Ga: Vzz = +5.98 at 59° to its shortest bond (to Ca) and η = 0.17, so ⁶⁹Ga has C_Q = 24.7 MHz and its NQR line at 12.4 MHz.", "Vzz at other sites: Ca1 +1.79, Ca2 +2.43 (with η = 0.82, so of unsure sign), Ni +2.02.", "In our tests in r²SCAN, gradients of over 10²¹ V/m² differed between the two codes by 2.5% in the median, and by 14% or more at one site in ten.", "The number of sites follows from the structure, which the repeat holds, so it isn't checked."]}], "notes_on_the_results": {"notes": ["By Löwdin's projections, Ga's p orbital along the axis of Vzz holds 0.94 electrons, and the two across it 1.04 each on average. These counts move charge from anions to cations, so they compare only between sites with like neighbours, and to about 0.03 electron. In our tests an imbalance of under 0.2 electron followed the gradient poorly.", "At Ca1, Ca2 and Ni, a coarser mesh of k-points may change the gradient by up to a quarter, or by 0.04 × 10²¹ V/m² where it is small.", "Where the asymmetry is near 1, Vzz's sign and axis say little.", "The remaining notes are on the crystal's structure and ground state.", "DFT often gives a metal weak moments that the real one lacks, so this one's may not be real."]}, "run_times": {"this_property": ["Our DFT code, r²SCAN single point with electric field gradients, 2 runs (12 atoms, spin-polarised): 1.8 min (288 k-points) and 3.6 min (576 k-points) on 16 vCPUs (AMD EPYC).", "Our DFT code, r²SCAN single point (12 atoms, 288 k-points, spin-polarised): 2.4 min on 16 vCPUs (AMD EPYC).", "Together these used 2.1 vCPU-hours."]}}